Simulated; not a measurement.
{"formula": "La2Pt4Sn3Bi", "space_group": "P-4m2", "property": "plasma frequency and Fermi velocity", "method": {"name": "r²SCAN", "program": "The DFT code and BoltzTraP2 26.3.1", "known_error": "In our tests on 28 metals, its plasma frequencies missed the measured ones by 13% in the median and were mostly too high, most of all in the magnets Fe and FeSn, at 1.7 and 2.6 times the measured."}, "notes": ["BoltzTraP2 interpolated the bands from 594 irreducible k-points. The sums over the Fermi surface are at 300 K, without spin–orbit coupling. The plasma frequency is Drude's, unscreened. All electrons are taken to have one mean free path λ, which isn't calculated. Correlations that make electrons heavier are left out."], "structure": {"cell": {"a": 4.691, "c": 10.64}, "sites": [["La", "2g", 0, 0.5, 0.2339], ["Pt", "1a", 0, 0, 0], ["Pt", "1b", 0.5, 0.5, 0], ["Pt", "2g", 0, 0.5, 0.6338], ["Sn", "1c", 0.5, 0.5, 0.5], ["Sn", "2g", 0, 0.5, 0.8779], ["Bi", "1d", 0, 0, 0.5]], "relaxed_in": "r²SCAN", "starting_structure": "a calculated one from the Alexandria database"}, "values": {"plasma_frequency_eV": 4.28, "rms_fermi_velocity_1e5_m_per_s": 5.57, "resistivity_times_mean_free_path_1e-16_ohm_m2": 15.6, "lowest_plasma_frequency_eV": 3.28, "highest_plasma_frequency_eV": 4.71, "resistivity_times_mean_free_path_along_best_axis_1e-16_ohm_m2": 13.2, "resistivity_times_mean_free_path_along_worst_axis_1e-16_ohm_m2": 24.1}, "ground_state": {"method": "r²SCAN", "program": "dft", "energy_above_hull_meV_per_atom": 78, "magnetic_order": "none"}, "notes_on_the_results": {"notes": ["The plasma frequency is 4.71 eV in the ab plane and 3.28 along c, with a root mean square of 4.28. On their own k-mesh, these sums have 0.53 states per eV and atom at the Fermi level.", "The resistivity times λ is 13.2 × 10⁻¹⁶ Ω m² in the ab plane and 24.1 along c, with a harmonic mean of 15.6."]}, "run_times": {"this_property": ["r²SCAN single point with band energies (10 atoms, 196 k-points, bands at 40 k-points): 44 s on 4 vCPUs (Intel Xeon).", "r²SCAN single point with band energies, 6 runs (10 atoms, 196 k-points): from 8 s (bands at 105 k-points) to 53 s (bands at 320 k-points) on 16 vCPUs, summing to 2.6 min.", "BoltzTraP2, band interpolation and Boltzmann transport, 4 runs (10 atoms, 6 bands): from 4 s (40 irreducible k-points) to 10 s (594 irreducible k-points) on 4 vCPUs (AMD EPYC), summing to 28 s.", "Together these used 46 vCPU-minutes."]}}